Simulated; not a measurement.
{"formula": "Ir2Al9", "space_group": "P2_1/c", "property": "Bader charges", "method": {"name": "r²SCAN, with Bader's analysis of the density", "program": "our DFT code", "known_error": "In our tests on over 100 crystals, our DFT code's and VASP's mean charges of an element differed by 0.01 e in the median, and by about 0.3 e at most, in perchlorates, where our DFT code's match a calculation with all the electrons."}, "notes": ["Sites are numbered by element in the order of the structure's list, and are given only where an element's atoms differ by 0.05 e or more.", "A Bader charge is not an oxidation state: in a salt it's usually smaller, and in an alloy it also counts how the atoms share the space.", "Our own script averages the atoms' charges, and gives any maximum of the density on a bond between two like atoms of a non-metal or metalloid to those atoms.", "Electrons between the atoms, as in an electride, count as an atom's unless the density has a maximum there.", "The values leave out spin–orbit coupling."], "values": {"mean_charges_e": {"Ir": -5.67, "Al": 1.26}, "charges_of_unlike_sites_e": {"Al1": 1.73, "Al2": 1.15, "Al3": 1.27, "Al4": 1.09, "Al5": 1.3}, "mean_basin_volumes_Å3": {"Ir": 41.0, "Al": 10.6}}, "structure": {"cell": {"a": 6.356, "b": 6.434, "c": 8.709, "beta": 95.09}, "sites": [["Ir", "4e", 0.2637, 0.1232, 0.8313], ["Al", "2a", 0, 0, 0], ["Al", "4e", 0.0983, 0.7138, 0.2257], ["Al", "4e", 0.2144, 0.1044, 0.5393], ["Al", "4e", 0.3878, 0.6933, 0.4983], ["Al", "4e", 0.4024, 0.0199, 0.2719]], "relaxed_in": "r²SCAN", "starting_structure": "a measured one from the Crystallography Open Database"}, "ground_state": {"method": "r²SCAN", "program": "our DFT code", "energy_above_hull_meV_per_atom": 0, "magnetic_order": "none"}, "run_times": {"this_property": ["Our DFT code, r²SCAN single point with Bader charges (22 atoms, 280 k-points): 37 s on 16 vCPUs (Intel Xeon)."]}}